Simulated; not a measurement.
{"formula": "TaMoS4", "space_group": "Pm", "property": "orbital make-up of the electronic states", "method": {"name": "r²SCAN+rVV10, with Löwdin's projections of the states", "program": "our DFT code", "known_error": "In our tests on 61 crystals, our DFT code and VASP agreed within 0.05 eV on a centre and 1 point on a share nine times in ten, but another choice of orbitals often changes a share by 10 to 60% of itself, and typically moves a centre by 0.1 eV, or by 0.3 for an early metal's d and 0.7 for a metal's p."}, "notes": ["Our DFT code projects the states on free atoms' orbitals, made orthogonal by Löwdin's method, and our own script averages over energy, so counts and shares are approximate.", "A shell's centre is the mean energy of the middle 80% of its filled states, over all its element's atoms, and its marks are the means around their 10% and 90% points. Its count includes its share of the bonds, so a formally empty shell has one too.", "Energies are from the valence-band top, and states are counted down to −17 eV. A shell may have gaps between its marks, so its centre is a mean and needn't be a level. Weight in a distant band can pull a mark far out, and the centre too.", "The shares of the highest filled and the lowest empty state are means over any states that are degenerate with them. Those within 0.3 eV can differ, since a flatter band nearby can outweigh that state.", "The rest of the states lies in shells that aren't named, such as most elements' outer s, or in no orbital, as between the atoms. Most metals' empty p shells aren't projected on, so their neighbours' counts and shares take in part of that weight.", "These states are calculated without spin–orbit coupling, which would split Ta 5d, and could mix or swap the make-up of the band edges.", "The remaining notes are on the crystal's structure and ground state.", "The ground state's two gaps alone don't show whether spin–orbit coupling has inverted the bands.", "r²SCAN+rVV10 can choose the wrong magnetic order, or give one to a crystal that really has none."], "caution": "The crystal's structure or ground state is in some doubt; see the notes after the results.", "structure": {"cell": {"a": 5.655, "b": 3.263, "c": 6.372, "beta": 107.36}, "sites": [["Ta", "1a", 0, 0, 0], ["Mo", "1b", 0.4906, 0.5, 0.9996], ["S", "1a", 0.5739, 0, 0.7491], ["S", "1a", 0.7422, 0, 0.25], ["S", "1b", 0.0772, 0.5, 0.7425], ["S", "1b", 0.2501, 0.5, 0.2564]], "relaxed_in": "r²SCAN+rVV10", "starting_structure": "a calculated one from the Materials Project"}, "values": {"filled_shells": {"Ta 5d": {"electrons_per_atom": 3.8, "centre_eV": null, "lower_mark_eV": null, "upper_mark_eV": -0.4}, "Mo 4d": {"electrons_per_atom": 5.1, "centre_eV": -2.88, "lower_mark_eV": null, "upper_mark_eV": -0.3}, "S 3p": {"electrons_per_atom": 4.3, "centre_eV": -3.14, "lower_mark_eV": -5.4, "upper_mark_eV": -1.1}}, "shares_within_0.3_eV_of_the_valence_band_top_percent": {"Mo 4d": 40, "Ta 5d": 28, "S 3p": 27, "the rest": 4}, "shares_within_0.3_eV_of_the_conduction_band_bottom_percent": {"Ta 5d": 38, "Mo 4d": 37, "S 3p": 21, "the rest": 4}, "shares_of_the_highest_filled_state_percent": {"Mo 4d": 42, "Ta 5d": 30, "S 3p": 24, "the rest": 4}, "shares_of_the_lowest_empty_state_percent": {"Mo 4d": 42, "Ta 5d": 36, "S 3p": 18, "the rest": 5}}, "ground_state": {"method": "r²SCAN+rVV10", "program": "our DFT code", "energy_above_hull_meV_per_atom": 8, "magnetic_order": "antiferromagnetic"}, "notes_on_the_results": {"notes": ["Part of Ta 5d lies far down, among the s bands, which pull its lower mark down to −9.9 eV, and can pull its centre too, which comes out at −3.32 eV, so neither is given as a value.", "Part of Mo 4d lies far down, among the s bands, which pull its lower mark down to −7.9 eV, so that isn't given as a value.", "The remaining notes are on the crystal's structure and ground state.", "In r²SCAN+rVV10, a gap as narrow as this crystal's is often half the real one, or less."]}, "run_times": {"this_property": ["Our DFT code, r²SCAN+rVV10 single point with density of states (12 atoms, 180 k-points, 1,296-point k-mesh for the density of states, spin-polarised): 1.7 min on 16 vCPUs (AMD EPYC)."]}}